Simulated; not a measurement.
{"formula": "Ba2Zn2SnSi", "space_group": "P-6m2", "property": "optical response and colour of a metal", "method": {"name": "r²SCAN", "program": "dft", "known_error": "In our tests on 21 metals, its reflectance near 633 nm missed the measured one by 4 percentage points in the median, but by 19 to 28 in copper, TiN and AuAl₂, and in an earlier test by 38 in VN."}, "notes": ["The spectrum is that of independent particles, without local fields or spin–orbit coupling. The free electrons' damping isn't calculated, but taken as 0.1 eV. The transitions between bands are smeared by 0.1 eV, and their lifetimes, which would smooth peaks and dips, are left out.", "A reflectance is a flat surface's at normal incidence, and the colour is that of its mirror reflection in daylight. They and ε are means over polarisations. The film is free-standing and has that mean ε, and the sunlight is AM1.5G. The sphere is far smaller than the wavelength, and a value for a range is a mean over photon energy. The dip is the lowest clear local minimum from 390 to 750 nm, and its place is only rough.", "The lowest plasmon is taken as the first energy at which ε₁ rises through zero with an ε₂ under 2, or under 5 if that zero is sharp. The strongest peak of energy loss can lie far higher. Over 8 eV ε₁ often grazes zero, so the plasmon can be many eV wide, and another zero could have counted. Its energy hasn't been tested against measurement."], "structure": {"cell": {"a": 4.527, "c": 9.941}, "sites": [["Ba", "2g", 0, 0, 0.2391], ["Zn", "1c", "1/3", "2/3", 0], ["Zn", "1f", "2/3", "1/3", 0.5], ["Sn", "1d", "1/3", "2/3", 0.5], ["Si", "1e", "2/3", "1/3", 0]], "relaxed_in": "r²SCAN", "starting_structure": "a calculated one from the Open Quantum Materials Database"}, "values": {"unscreened_plasma_energy_of_free_electrons_eV": 2.08, "least_unscreened_plasma_energy_over_polarisations_eV": 1.1, "polarisation_of_plasmon_and_onset": "across c", "lowest_plasmon_eV": 10.42, "interband_onset_eV": null, "reflectance_percent": {"450 nm": 36, "550 nm": 37, "633 nm": 44, "650 nm": 46}, "permittivity_at_633_nm": {"ε1": 1.1, "ε2": 13}, "dip_in_reflectance": {"wavelength_nm": 520, "reflectance_percent": 32}, "interband_ε2": {"0.5 eV": 10, "0.75 eV": 11, "1 eV": 7.9, "1.25 eV": 23, "1.5 eV": 18, "2 eV": 12, "3 eV": 14, "5 eV": 7.0}, "colour_CIELAB": {"L*": 68, "a*": 8, "b*": 1, "C*": 8}, "sunlight_absorbed_by_an_opaque_piece_percent": 57, "daylight_through_a_10_nm_film_percent": 42, "width_of_hyperbolic_range_eV": 0.0, "absorption_of_a_small_sphere_in_water_um2_per_um3": {"400 to 700 nm": 14, "700 to 1350 nm": 4.6}, "mean_interband_ε2_from_800_to_2500_nm": 14}, "ground_state": {"method": "r²SCAN", "program": "dft", "energy_above_hull_meV_per_atom": 23, "magnetic_order": "none"}, "notes_on_the_results": {"notes": ["The free electrons' plasma energy is 2.08 eV (2.4 across c and 1.1 along c). The plasmon is given for light polarised across c, where the crystal conducts best. That polarisation's ε₁ first rises through zero at 0.43 eV, but with an ε₂ of 21 that is too damped to count as a plasmon. The lowest zero that is sharp, or has little loss, is the plasmon at 10.42 eV.", "Up to 8 eV, the mean ε₂ of the transitions between bands has local peaks of 12 at 0.6 eV, 24 at 1.3 eV and 14 at 3.0 eV. For light polarised across c, the ε₂ of the transitions between bands is already over 1 at 0.3 eV, the lowest energy that is looked at, so no onset is given. A clear window, in which it stays under 1 just above the plasmon, is looked for only where the plasmon lies under 5 eV.", "At 633 nm, by axis, ε is −0.81 + 15i across c and 4.8 + 8.2i along c. Depending on the polarisation, it reflects 50% across c and 32% along c, a contrast of 18 points.", "Between 0.5 and 5 eV, a small sphere of it in water absorbs with its most prominent peak at 2.28 eV, where its cross-section for each volume is 18 μm² per μm³ and ε is 0.89 + 9.5i for the polarisation that absorbs most. By 5 eV that cross-section has risen further, to 76. The sphere's plasmon needs ε₁ near −3.5 and a small ε₂.", "From 3.12 eV to 4.78 eV, ε₁ is negative for one polarisation and positive for another, and that is the widest of several such stretches. But to count as hyperbolic it has to be larger in size than ε₂ in both, and no such range is 0.05 eV wide. Within that stretch it comes nearest at 4.08 eV, where ε is −3.7 + 7.8i across c and 7.2 + 9.9i along c."]}, "run_times": {"this_property": ["r²SCAN single point with independent-particle optics (6 atoms, 500 k-points, 91 bands, k·p interpolation between the k-points): 59 s on 4 vCPUs (AMD EPYC)."]}}